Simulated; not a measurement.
{"formula": "Ba4Pt3", "space_group": "I-43d", "property": "optical response and colour of a metal", "method": {"name": "r²SCAN", "program": "dft", "known_error": "In our tests on 21 metals, its reflectance near 633 nm missed the measured one by 4 percentage points in the median, but by 19 to 28 in copper, TiN and AuAl₂, and in an earlier test by 38 in VN."}, "notes": ["The spectrum is that of independent particles, without local fields or spin–orbit coupling. The free electrons' damping isn't calculated, but taken as 0.1 eV. The transitions between bands are smeared by 0.1 eV, and their lifetimes, which would smooth peaks and dips, are left out.", "A reflectance is a flat surface's at normal incidence, and the colour is that of its mirror reflection in daylight. They and ε are means over polarisations. The film is free-standing and has that mean ε, and the sunlight is AM1.5G. The sphere is far smaller than the wavelength, and a value for a range is a mean over photon energy. The dip is the lowest clear local minimum from 390 to 750 nm, and its place is only rough.", "The lowest plasmon is taken as the first energy at which ε₁ rises through zero with an ε₂ under 2, or under 5 if that zero is sharp. The strongest peak of energy loss can lie far higher."], "values": {"unscreened_plasma_energy_of_free_electrons_eV": 2.08, "lowest_plasmon_eV": 7.19, "interband_onset_eV": null, "reflectance_percent": {"450 nm": 31, "550 nm": 34, "633 nm": 26, "650 nm": 34}, "permittivity_at_633_nm": {"ε1": 1.5, "ε2": 4.9}, "dip_in_reflectance": {"wavelength_nm": 610, "reflectance_percent": 20}, "interband_ε2": {"0.5 eV": 25, "0.75 eV": 16, "1 eV": 14, "1.25 eV": 20, "1.5 eV": 9.8, "2 eV": 4.2, "3 eV": 7.5, "5 eV": 4.9}, "colour_CIELAB": {"L*": 63, "a*": -16, "b*": -2, "C*": 16}, "sunlight_absorbed_by_an_opaque_piece_percent": 59, "daylight_through_a_10_nm_film_percent": 49, "absorption_of_a_small_sphere_in_water_um2_per_um3": {"400 to 700 nm": 15, "700 to 1350 nm": 9.3}, "mean_interband_ε2_from_800_to_2500_nm": 16}, "structure": {"cell": {"a": 9.666}, "sites": [["Ba", "16c", 0.0633, 0.0633, 0.0633], ["Pt", "12a", 0.375, 0, 0.25]], "relaxed_in": "r²SCAN", "starting_structure": "a guess, made by putting other elements into another crystal's structure, and relaxing or resizing it with learned potentials"}, "ground_state": {"method": "r²SCAN", "program": "dft", "energy_above_hull_meV_per_atom": 15, "magnetic_order": "none"}, "notes_on_the_results": {"notes": ["The mean ε₁ first rises through zero at 0.84 eV, but with an ε₂ of 14 that is too damped to count as a plasmon. The lowest zero that is sharp, or has little loss, is the plasmon at 7.19 eV.", "Up to 8 eV, the mean ε₂ of the transitions between bands has local peaks of 22 at 1.2 eV, 12 at 2.4 eV and 15 at 3.6 eV. It is already over 1 at 0.3 eV, the lowest energy that is looked at, so no onset is given. A clear window, in which it stays under 1 just above the plasmon, is looked for only where the plasmon lies under 5 eV.", "Between 0.5 and 5 eV, a small sphere of it in water absorbs with its most prominent peak at 1.92 eV, where its cross-section for each volume is 24 μm² per μm³ and ε is 0.52 + 5.9i. By 5 eV that cross-section has risen further, to 106. The sphere's plasmon needs ε₁ near −3.5 and a small ε₂."]}, "run_times": {"this_property": ["r²SCAN single point with independent-particle optics (14 atoms, 6×6×6 k-mesh, 286 bands, k·p interpolation between the k-points): 5.4 min on 4 vCPUs (Intel Xeon)."]}}